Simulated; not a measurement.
{"formula": "Sb2O5", "space_group": "C2/c", "property": "relaxed structure and ground state", "method": {"name": "HSEsol", "program": "dft", "in_general": "The crystal is relaxed with density functional theory in a plane-wave PAW code, using HSEsol, a hybrid of PBEsol with a quarter of exact exchange at short range, with spin. DFT starts from a learned potential's guess (PET-MAD or PET-OMat) where that lies near the starting structure, and from the starting structure too where the guess goes far. A few collinear magnetic orders are tried wherever a moment survives, and the relaxation keeps the starting symmetry unless such an order lowers it. All this is at 0 K, for perfectly ordered crystals, without zero-point energy, spin–orbit coupling, a Hubbard U or long-range dispersion forces. Here r²SCAN relaxes each crystal first and searches its magnetic orders. HSEsol then relaxes it again on a coarser k-mesh, and its energy is corrected to the usual mesh by the change that r²SCAN shows between the two. In HSE06, where we tested it, that leaves an error of about 2 meV per atom in an insulator, and up to 20 in a metal. Where both functionals give a crystal no moments and a gap of over 0.15 eV, and r²SCAN shows that the coarser mesh displaces its structure, that is corrected in the same way.", "caveats": ["HSEsol keeps HSE06's screening length, which HSE06's authors chose partly by its agreement with 13 solids' measured band gaps, and this crystal may have been among them.", "This is the usual monoclinic Sb₂O₅. An early report has it as cubic."]}, "values": {"volume_Å3_per_atom": 11.21, "density_g_per_cm3": 6.85, "formation_energy_eV_per_atom": -1.344, "band_gap_eV": 2.58, "least_direct_gap_eV": 2.61, "magnetic_order": "none"}, "structure": {"cell": {"a": 12.581, "b": 4.755, "c": 5.403, "beta": 103.82}, "sites": [["Sb", "8f", 0.1382, 0.2417, 0.2804], ["O", "4e", 0, 0.4189, 0.25], ["O", "8f", 0.1037, 0.0844, 0.9515], ["O", "8f", 0.2028, 0.4209, 0.6234]], "relaxed_in": "HSEsol", "starting_structure": "a measured one from the Crystallography Open Database", "before_relaxation": {"space_group": "C2/c", "cell": {"a": 12.646, "b": 4.782, "c": 5.425, "beta": 103.91}, "sites": [["Sb", "8f", 0.1378, 0.2409, 0.2798], ["O", "4e", 0, 0.4194, 0.25], ["O", "8f", 0.1029, 0.0853, 0.949], ["O", "8f", 0.2029, 0.4201, 0.6248]]}}, "measured": ["Measured at an unlisted temperature: a = 12.646 Å, b = 4.782 Å, c = 5.425 Å and β = 103.91° (Jansen, Acta Crystallographica B, 1979; COD 9011205). The relaxed volume is 1.4% smaller. In the measured cell, the relaxed fractional coordinates put every atom within 0.02 Å of its measured place."], "notes_on_the_results": {"notes": ["Relaxed Sb₂O₅: space group C2/c, 14 atoms in the primitive cell, 11.21 Å³ per atom, 6.85 g/cm³", "Neighbours: Sb has 6 O at 1.88 to 2.09 Å [SbO₆ octahedron, uneven bonds, angles 77 to 96°]. O1 has 2 Sb at 1.90 Å (127° apart). O2 has 2 Sb at 1.88 and 1.91 Å (139° apart). O3 has 3 Sb (1 at 2.03, 1 at 2.07 and 1 at 2.09 Å). The shortest Sb–Sb distance is 3.22 Å.", "Formation energy: −1.344 eV per atom, from rhombohedral Sb (space group R-3m) and O₂ molecules.", "Magnetism: no moments.", "r²SCAN had relaxed the crystal to 11.53 Å³ per atom.", "Band gap (HSEsol): 2.58 eV, indirect, from a point near k = (0.17, 0, −0.17) to Γ. At their nearest, the two edges' k-points lie 0.20 Å⁻¹ apart. The least direct gap is 2.61 eV, at Γ. On this structure r²SCAN's gap is 1.65 eV, and its least direct gap is 1.69 eV. Here k is in the reciprocal axes of the conventional cell."]}, "run_times": {"this_calculation": ["r²SCAN single point, 3 runs (14 atoms): from 4 s (36 k-points) to 16 s (240 k-points) on 4 vCPUs (AMD EPYC), summing to 31 s.", "r²SCAN single point (14 atoms, 288 k-points): 12 s on 16 vCPUs (Intel Xeon).", "r²SCAN relaxation (14 atoms, 60 k-points, 7 steps): 8 s on 16 vCPUs (AMD EPYC).", "HSEsol relaxation (14 atoms, 36 k-points, 6 steps): 2.5 min on 16 vCPUs (Intel Xeon).", "r²SCAN single point with band energies (14 atoms, 60 k-points, bands at 135 k-points): 9 s on 16 vCPUs (Intel Xeon).", "r²SCAN single point with band energies (14 atoms, 60 k-points, bands at 15 k-points): 5 s on 4 vCPUs (AMD EPYC).", "HSEsol single point with band energies (14 atoms, 60 k-points, bands at 2 k-points): 49 s on 16 vCPUs (Intel Xeon).", "Together these used 63 vCPU-minutes."]}}